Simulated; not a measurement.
{"material": "AlN with In on 16.7% of the cation sites, with the dopants in quasi-random arrangement 4, stress-free", "wanted": "its permittivity, stiffness and piezoelectric constants", "series": ["AlN with 8 In on cation sites, in a cell of 48 formula units, stress-free: the dopants' arrangement changes", "AlN with 8 X on cation sites, in a cell of 48 formula units, with the dopants in quasi-random arrangement 4, stress-free: the element X changes", "AlN with n In on cation sites, in a cell of 48 formula units, with the dopants in quasi-random arrangement 4, stress-free: the number n changes"], "method": "Plane-wave PAW DFT in our DFT code, at 0 K, in a neutral periodic cell of 48 formula units, Al40In8N48, with a smooth cutoff centred at 570 eV (510 in HSE06). Structures were searched with the learned potential PET-MAD, and relaxed on the forces of r²SCAN+rVV10. The cations are in one fixed quasi-random arrangement. The cell's a and c are relaxed, and it keeps its hexagonal shape. Values in r²SCAN, PBEsol, LDA and HSE06 are each relaxed again in that functional, on its own lattice. Gaps are between the last filled and the first empty level on four k-points that include Γ, after a search for lower electronic states. Optical permittivities and Born charges are by perturbation theory, on k-points that our DFT code refines. The ions' harmonic response, the stiffness and the Berry phases are by finite differences on the k-point (¼, ¼, ¼), and in HSE06 on those four points.", "definitions": "Permittivities are relative and at fixed strain, stiffnesses are at fixed field, and piezoelectric constants are the proper ones. All are those of one domain, with no part from moving walls, hopping defects or a change of phase. Axis 3 is c, from a cation to the anion that it bonds along c, and the tensors are averaged about it. d33f = e33/C33 and e31f = e31 − e33·C13/C33 are a clamped film's, kt² = e33²/(e33² + ε₀·ε33·C33), and the sound speed is the longitudinal one at open circuit. The effective polar frequency is that at which one vibration with all the Born charges' strength would give the ions' part of the permittivity. The shifts are means along axis 3, for a field or a strain along it, and linearity is tested only there. Coordinations are Hoppe's effective ones.", "known_errors": ["Mean errors of r²SCAN+rVV10 against measurements at room temperature, with marks that were set beforehand: undoped wurtzites' stiffness, 5% on 15 values (mark 10%); undoped wurtzites' piezoelectric constants, 17% on 6 values (mark 20%); undoped wurtzites' static permittivity, 8% on 5 values (mark 15%); AlScN's stiffness, 5% on 14 values (mark 10%) and 8% on 6 changes with doping (mark 50%); AlScN's piezoelectric constants e, 10% on 11 values (mark 20%) and 22% on 2 changes with doping (mark 50%); AlScN's piezoelectric constants d, 13% on 7 values (mark 30%); d33 in wurtzite alloys other than AlScN, 57% on 4 values (mark 30%), which misses; their gain in d33, 37% on 6 changes with doping (mark 50%); AlN alloys' coupling, 36% on 7 values (mark 30%) and 65% on 2 changes with doping (mark 50%), which misses; AlN alloys' sound speed, 6% on 5 values (mark 7%) and 20% on 3 changes with doping (mark 50%); AlN alloys' static permittivity, 19% on 8 values (mark 20%); wurtzites' optical permittivity, 12% on 11 values (mark 10%) and 37% on 5 changes with doping (mark 50%), which misses.", "For AlN and its alloys alone, the sizes were off by these amounts: static permittivity −35 to +15% (9 values); constants e −13 to +24% (14 values); constants d −22 to +28% (9 values); coupling −4 to +94% (7 values); stiffness −16 to +14% (19 values); optical permittivity −6 to −3% (3 values).", "Most alloys' measured values are films' or resonators', and laboratories differ by up to about half, so that error may not all be the method's. Strained films, GaN's piezoelectric constants and hosts other than AlN, GaN and ZnO weren't checked against measurements.", "Against denser k-meshes, in three alloys, the semilocal permittivities, stiffnesses and e33 moved by 0.2% at most, and the shears' e by under 2%.", "In 8 polar cells VASP, along our DFT code's patterns of shifts, differed on average by 12.6% in the ions' part of ε33, 1.2% in e33 and 0.3% in C33.", "In 12 nitride alloys, the standard deviation between two or three quasi-random arrangements was 0 to 8% in e33, 1 to 12% in d33f and 0 to 5% in ε33."], "phases": {"wurtzite": {"static_permittivity_33": {"r²SCAN+rVV10": 9.77, "r²SCAN": 9.81, "PBEsol": 10.43, "LDA": 10.11, "HSE06": 9.68}, "static_permittivity_11": {"r²SCAN+rVV10": 8.4, "r²SCAN": 8.43, "PBEsol": 8.95, "LDA": 8.71, "HSE06": 8.31}, "optical_permittivity_33": {"r²SCAN+rVV10": 4.78, "r²SCAN": 4.76, "PBEsol": 5.22, "LDA": 5.09, "HSE06": 4.64}, "optical_permittivity_11": {"r²SCAN+rVV10": 4.58, "r²SCAN": 4.57, "PBEsol": 4.98, "LDA": 4.87, "HSE06": 4.46}, "e33_C_per_m2": {"r²SCAN+rVV10": 1.38, "r²SCAN": 1.33, "PBEsol": 1.41, "LDA": 1.46, "HSE06": 1.38}, "e31_C_per_m2": {"r²SCAN+rVV10": -0.6, "r²SCAN": -0.57, "PBEsol": -0.62, "LDA": -0.64, "HSE06": -0.59}, "e15_C_per_m2": {"r²SCAN+rVV10": -0.36, "r²SCAN": -0.34, "PBEsol": -0.37, "LDA": -0.39, "HSE06": -0.35}, "d33_pm_per_V": {"r²SCAN+rVV10": 5.2, "r²SCAN": 5.0, "PBEsol": 5.8, "LDA": 5.8, "HSE06": 5.2}, "d31_pm_per_V": {"r²SCAN+rVV10": -2.3, "r²SCAN": -2.2, "PBEsol": -2.6, "LDA": -2.6, "HSE06": -2.3}, "d15_pm_per_V": {"r²SCAN+rVV10": -3.4, "r²SCAN": -3.2, "PBEsol": -3.9, "LDA": -4.0, "HSE06": -3.4}, "d33f_pm_per_V": {"r²SCAN+rVV10": 3.86, "r²SCAN": 3.73, "PBEsol": 4.22, "LDA": 4.17, "HSE06": 3.86}, "e31f_C_per_m2": {"r²SCAN+rVV10": -1.01, "r²SCAN": -0.96, "PBEsol": -1.06, "LDA": -1.1, "HSE06": -1.0}, "thickness_coupling_kt2_percent": {"r²SCAN+rVV10": 5.8, "r²SCAN": 5.4, "PBEsol": 6.0, "LDA": 6.4, "HSE06": 5.8}, "C33_GPa": {"r²SCAN+rVV10": 357, "r²SCAN": 356, "PBEsol": 334, "LDA": 351, "HSE06": 357}, "C11_GPa": {"r²SCAN+rVV10": 365, "r²SCAN": 363, "PBEsol": 340, "LDA": 357, "HSE06": 366}, "C12_GPa": {"r²SCAN+rVV10": 136, "r²SCAN": 132, "PBEsol": 130, "LDA": 138, "HSE06": 135}, "C13_GPa": {"r²SCAN+rVV10": 107, "r²SCAN": 104, "PBEsol": 104, "LDA": 110, "HSE06": 107}, "C44_GPa": {"r²SCAN+rVV10": 104, "r²SCAN": 104, "PBEsol": 95, "LDA": 99, "HSE06": 105}, "sound_speed_along_c_km_per_s": {"r²SCAN+rVV10": 9.56, "r²SCAN": 9.54, "PBEsol": 9.28, "LDA": 9.42, "HSE06": 9.55}, "gap_eV": {"r²SCAN+rVV10": 3.36, "r²SCAN": 3.36, "PBEsol": 2.79, "LDA": 2.99, "HSE06": 4.15}, "lattice_constants_A": {"r²SCAN+rVV10": [3.173, 5.101], "r²SCAN": [3.178, 5.109], "PBEsol": [3.18, 5.112], "LDA": [3.154, 5.073], "HSE06": [3.174, 5.097]}, "what_explains_them_in_r²SCAN+rVV10": {"c_over_a": 1.608, "mean_u": 0.3807, "least_and_most_buckling_of_a_column_A": [0.51, 0.68], "volume_per_cation_site_A3": 22.24, "density_g_per_cm3": 4.154, "by_element": {"Al": {"coordination": 4.0, "bond_A": 1.901, "bader_charge_e": 2.5, "born_charge_11_33_e": [2.56, 2.71], "shift_against_N_pm_per_MV_per_cm": 0.21, "shift_against_N_pm_per_percent_of_strain": 0.81}, "In": {"coordination": 4.0, "bond_A": 2.111, "bader_charge_e": 1.55, "born_charge_11_33_e": [2.65, 2.79], "shift_against_N_pm_per_MV_per_cm": 0.28, "shift_against_N_pm_per_percent_of_strain": 1.7}, "N": {"coordination": 3.8, "bond_A": 1.918, "bader_charge_e": -2.34, "born_charge_11_33_e": [-2.57, -2.72]}}, "largest_shear_stress_that_the_held_shape_leaves_GPa": 0.5, "effective_polar_frequency_11_33_per_cm": [630, 584], "ions'_part_of_the_permittivity_33": {"linear": 4.99, "between fields of ±1 MV/cm": 4.98}, "with_the_ions_clamped": {"e33_C_per_m2": -0.52, "C33_GPa": 448}, "ions'_part_of_e33_C_per_m2": {"linear": 1.9, "between strains of ±0.5%": 1.9}}}}, "changes": {"from": "AlN with In on 16.7% of the cation sites, stress-free", "the wurtzite phase's static permittivity along c": {"r²SCAN+rVV10": -0.01, "r²SCAN": -0.01, "PBEsol": 0.0, "LDA": -0.01, "HSE06": -0.01, "methods_agree_on_the_sign": "too close to tell"}, "the wurtzite phase's e33, in C/m²": {"r²SCAN+rVV10": 0.01, "r²SCAN": 0.01, "PBEsol": 0.01, "LDA": 0.01, "HSE06": 0.01, "methods_agree_on_the_sign": "too close to tell"}, "the wurtzite phase's d33 with its plane clamped, in pm/V": {"r²SCAN+rVV10": 0.06, "r²SCAN": 0.06, "PBEsol": 0.08, "LDA": 0.07, "HSE06": 0.07, "methods_agree_on_the_sign": "yes"}, "the wurtzite phase's thickness coupling kt², in %": {"r²SCAN+rVV10": 0.1, "r²SCAN": 0.1, "PBEsol": 0.1, "LDA": 0.2, "HSE06": 0.1, "methods_agree_on_the_sign": "too close to tell"}, "the wurtzite phase's C33, in GPa": {"r²SCAN+rVV10": -4, "r²SCAN": -3, "PBEsol": -3, "LDA": -4, "HSE06": -3, "methods_agree_on_the_sign": "yes"}}, "r²SCAN+rVV10_structure_of_the_wurtzite_phase": {"cell_A": [[9.519, 0.0, 0.0], [0.0, 10.991, 0.0], [0.0, 0.0, 10.202]], "fractional_positions": {"Al": "0.9965 0.9985 0.9989; 0.1582 0.2511 0.0009; 0.0013 0.1651 0.2452; 0.1626 0.4198 0.2514; 0.9984 0.9965 0.4983; 0.9989 0.1648 0.7537; 0.1622 0.4174 0.7510; 0.9952 0.5005 0.9992; 0.1609 0.7508 0.9983; 0.0049 0.6673 0.2491; 0.1610 0.9168 0.2541; 0.9983 0.5049 0.4997; 0.1651 0.7506 0.4990; 0.0013 0.6659 0.7488; 0.1609 0.9145 0.7458; 0.3261 0.1700 0.2572; 0.4964 0.4178 0.2596; 0.3301 0.9965 0.5064; 0.4989 0.2541 0.5068; 0.3302 0.1682 0.7488; 0.5014 0.4204 0.7426; 0.5020 0.7475 0.9907; 0.3273 0.6662 0.2546; 0.3309 0.5046 0.5007; 0.4978 0.7440 0.5101; 0.3298 0.6694 0.7462; 0.5013 0.9142 0.7517; 0.6777 0.9950 0.9920; 0.8413 0.2518 0.9953; 0.8392 0.4164 0.2484; 0.8347 0.2551 0.5045; 0.6706 0.1679 0.7514; 0.8352 0.4176 0.7495; 0.6735 0.4998 0.9962; 0.8392 0.7489 0.9945; 0.8448 0.9129 0.2445; 0.6691 0.4986 0.5039; 0.8374 0.7468 0.5036; 0.6696 0.6651 0.7499; 0.8372 0.9149 0.7536", "In": "0.1612 0.2501 0.4982; 0.3274 0.9965 0.9953; 0.5025 0.2535 0.9972; 0.3306 0.5056 0.0008; 0.4964 0.9132 0.2498; 0.6725 0.1715 0.2493; 0.6714 0.9986 0.5046; 0.6704 0.6627 0.2486", "N": "0.0028 0.0008 0.1866; 0.1644 0.2537 0.1939; 0.9793 0.1569 0.4314; 0.1638 0.4332 0.4364; 0.9975 0.0010 0.6864; 0.1627 0.2507 0.7041; 0.9998 0.1626 0.9405; 0.1485 0.4116 0.9368; 0.0001 0.5038 0.1882; 0.1673 0.7518 0.1902; 0.0002 0.6674 0.4383; 0.1649 0.9169 0.4428; 0.9990 0.5012 0.6875; 0.1641 0.7498 0.6852; 0.0013 0.6628 0.9366; 0.1448 0.9077 0.9302; 0.3137 0.0100 0.2020; 0.4810 0.2578 0.2036; 0.3482 0.1581 0.4428; 0.4986 0.4205 0.4481; 0.3314 0.9988 0.6959; 0.4996 0.2504 0.6949; 0.3157 0.1767 0.9300; 0.5153 0.4308 0.9238; 0.3307 0.5006 0.2096; 0.4826 0.7359 0.1737; 0.3327 0.6690 0.4431; 0.4857 0.9048 0.4573; 0.3296 0.5010 0.6905; 0.5010 0.7472 0.6955; 0.3286 0.6863 0.9295; 0.5163 0.9104 0.9369; 0.6847 0.9904 0.1789; 0.8542 0.2593 0.1797; 0.6669 0.1847 0.4563; 0.8356 0.4190 0.4387; 0.6694 0.9992 0.7113; 0.8369 0.2516 0.6921; 0.6858 0.1598 0.9377; 0.8349 0.4166 0.9365; 0.6664 0.4787 0.1840; 0.8523 0.7534 0.1799; 0.6673 0.6659 0.4586; 0.8481 0.9040 0.4311; 0.6707 0.4996 0.6890; 0.8356 0.7503 0.6916; 0.6724 0.6658 0.9400; 0.8391 0.9121 0.9379"}}, "run_times": ["one phase's search with PET-MAD, and its r²SCAN+rVV10 relaxations in our DFT code, 2 runs (96 atoms): 149 to 173 s each on 8 vCPUs (AMD EPYC).", "r²SCAN+rVV10 relaxations and responses to fields and strains, for 1 phase, in our DFT code (96 atoms): 47 s on one H200.", "the phases relaxed again in r²SCAN, in our DFT code, with steps from PET-MAD (96 atoms): 39 s on 8 vCPUs (AMD EPYC).", "r²SCAN relaxations and responses to fields and strains, for 1 phase, in our DFT code (96 atoms): 30 s on one H200.", "the phases relaxed again in PBEsol, in our DFT code, with steps from PET-MAD (96 atoms): 40 s on 8 vCPUs (AMD EPYC).", "PBEsol relaxations and responses to fields and strains, for 1 phase, in our DFT code (96 atoms): 28 s on one H200.", "the phases relaxed again in LDA, in our DFT code, with steps from PET-MAD (96 atoms): 49 s on 8 vCPUs (AMD EPYC).", "LDA relaxations and responses to fields and strains, for 1 phase, in our DFT code (96 atoms): 24 s on one H200.", "HSE06 relaxations and responses to fields and strains, for 1 phase, in our DFT code (96 atoms): 104 s on one H200."]}